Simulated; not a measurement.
{"formula": "BaAgTeF", "space_group": "P4/nmm", "property": "point defect", "of": {"defect": "Te on F's site"}, "method": {"name": "r²SCAN+rVV10 supercell at one k-point, searched from several starting structures in PBEsol, corrected for its size, and set against HSE06's band edges", "program": "VASP 6.6.1, with our DFT code for the band edges and the permittivity, and pydefect 0.10.1 for the correction"}, "notes": ["Charges from +1 to −1 were calculated, in a supercell of 48 atoms whose images lie 10.1 Å apart. There, at one mean-value k-point, away from Γ, VASP relaxed ten defect structures with PBEsol, and then, with r²SCAN+rVV10, the best at each charge that the defect held. A relaxation stops, often at its first step in the second functional, once it is predicted to gain under 4 meV more in the first or 8 meV in the second, and that gain is counted. One that runs out of steps may have up to 50 meV left. The size correction (after Kumagai and Oba) uses a static permittivity of 12.3 to 13.2 by axis.", "F₂ is taken as no richer than at 1000 K and 1 bar, and all else is at 0 K.", "The remaining notes are on the crystal's structure and ground state.", "r²SCAN+rVV10 puts Cu's and Ag's filled d levels too high, so such a compound's gap is typically 0.6 to 1.1 eV too narrow, and can close.", "With spin–orbit coupling a gap in r²SCAN+rVV10 is usually too narrow, so it needn't be nearer the real one than the gap without."], "caution": "Some of these results are doubtful; see the notes after them.", "values": {"host_band_gap_eV": 2.52, "stable_charges": [1, 0, -1], "further_charges_may_be_stable": true, "transition_levels": [{"charges": "+1/0", "above_valence_band_eV": null, "below_conduction_band_eV": null}, {"charges": "0/-1", "above_valence_band_eV": null, "below_conduction_band_eV": null}], "formation_energy_with_fermi_level_at_valence_band_top_eV": {"+1": null, "0": null, "-1": 4.24}, "formation_energy_with_fermi_level_in_mid_gap_eV": 2.98, "growth_for_these_energies": {"favours_the_defect": "most", "chemical_potentials_from_elements_at_0_K_eV": {"Te": -0.06, "F": -4.42}, "in_equilibrium_with": ["solid BaAg₂Te₂ from the Materials Project", "solid Ba₃Ag₂Te₆ from our own calculations"]}, "opposite_growth": {"chemical_potentials_from_elements_at_0_K_eV": {"Te": -0.24, "F": -4.06}, "in_equilibrium_with": ["elemental Ag", "solid BaF₂ from the Materials Project"], "adds_to_formation_energy_eV": 0.54}, "unpaired_electrons": {"+1": 0, "0": 1, "-1": 0}}, "structure": {"origin_choice": 2, "cell": {"a": 4.529, "c": 9.544}, "sites": [["Ag", "2a", 0.75, 0.25, 0], ["Ba", "2c", 0.25, 0.25, 0.3538], ["Te", "2c", 0.25, 0.25, 0.8129], ["F", "2b", 0.75, 0.25, 0.5]], "relaxed_in": "r²SCAN+rVV10", "starting_structure": "a calculated one from the Materials Project"}, "ground_state": {"method": "r²SCAN+rVV10", "program": "our DFT code", "energy_above_hull_meV_per_atom": 0, "magnetic_order": "none"}, "notes_on_the_results": {"notes": ["Aligned by the mean electrostatic potential, HSE06's valence-band top lies 0.31 eV below r²SCAN+rVV10's, and its conduction-band bottom 0.16 eV above r²SCAN+rVV10's, whose gap is 2.05 eV with the supercell's settings. These values leave out spin–orbit coupling, which narrows the ground state's gap by 0.20 eV. Unless it is said below, a deep level stays put while those edges move, so its depth changes by that edge's shift.", "It isn't clear whether one of its orbitals shifts with a band edge from r²SCAN to HSE06, which leaves its donor level (between 2.05 and 2.35 eV below the conduction-band bottom) and its acceptor level (between 0.58 and 0.89 eV above the valence-band top) unsettled.", "At a charge of −1, it has 4 Ba at 3.06 to 3.14 Å, 4 F at 3.26 to 3.71 Å and 2 Te at 3.58 to 3.67 Å, where F had 4 Ba at 2.66 Å, 4 F at 3.20 Å and 2 Te at 3.75 Å, and lies 0.4 Å off the site, and one Ba atom has moved 0.8 Å away from the defect's site. At a charge of 0, with one unpaired electron and 40% of the atoms' spin on one Te, it has 4 Ba at 3.09 to 3.23 Å, 3 F at 3.18 to 3.54 Å and 2 Te at 3.33 to 3.56 Å, where F had 4 Ba at 2.66 Å, 4 F at 3.20 Å and 1 Te at 3.75 Å (of which 1 F is now 3.84 Å away), and lies 0.6 Å off the site, and one Ba atom has moved 0.9 Å away from the defect's site. At a charge of +1, it has 1 Te at 2.90 Å, 2 F at 3.11 to 3.20 Å and 4 Ba at 3.12 to 3.47 Å, where F had 4 Ba at 2.66 Å and 4 F at 3.20 Å (of which 2 F are now 3.77 to 4.01 Å away), and lies 0.9 Å off the site, and one Ba atom has moved 0.9 Å away from the defect's site.", "At a charge of 0 the defect can capture an electron from the conduction-band bottom, which frees 1.63 eV. Its luminescence isn't settled, since its level (0/−1) turns on whether one of its orbitals moves with a band edge, which is in doubt, so these numbers are only for information. The atoms then move, by 5.0 amu^½ Å in mass-weighted distance, and give 0.32 eV to phonons, so the emission peaks at 1.32 eV. Of that relaxation, 0.13 eV is the correction for the cell's size, mostly for the ions' polarisation beyond it. The motion and its forces are only those within the cell. By the forces that set off that motion, the phonons' mean energy is 14 meV, and so the Huang–Rhys factor is 22. That makes the band 0.16 eV wide at half its height in the cold, and 0.31 eV at 300 K. The two states' parabolas cross 1.4 eV up, which is the classical barrier to capture without light. Any error in HSE06's gap passes into these energies.", "These numbers aren't settled, and are only for information. With the Fermi level at the valence-band top, the formation energy came out at 2.88 eV at a charge of +1 and 3.36 eV at 0. Counted from the valence-band top, the runs put the level (+1/0) at 0.47 eV and the level (0/−1) at 0.89 eV.", "Only the nearest neighbours are listed, so longer bonds may be left out. HSE06 often makes so wide a gap too narrow, by a few tenths of an eV or, in the widest, by over 2 eV, so levels may lie further from one edge or both than is given, and one just inside the true gap may be missed. The edges' error also passes into the formation energies of charged states, and of those with a shallow or localised carrier."], "on_the_method": {"known_error": "This sort of defect wasn't checked systematically, but donors' levels deeper than 0.1 eV were 0.4 eV from measured ones on average, and anion vacancies' 0.6 eV; formation energies were 0.5 eV off for Schottky and Frenkel pairs, nearly all in halides, and a like calculation of neutral oxygen vacancies was 0.8 eV off."}}, "run_times": {"this_property": ["Our DFT code, r²SCAN single point, 2 runs (8 atoms): 11 s (75 k-points) and 11 s (192 k-points) on 4 vCPUs (AMD EPYC).", "Our DFT code, r²SCAN single point with band energies, 2 runs (8 atoms, 75 k-points): 9 s (bands at 3 k-points) and 17 s (bands at 58 k-points) on 4 vCPUs (AMD EPYC).", "Our DFT code, HSE06 single point with band energies (8 atoms, 75 k-points, bands at 2 k-points): 44 s on 16 vCPUs (AMD EPYC).", "Our DFT code, r²SCAN single point with band energies (8 atoms, 147 k-points, bands at 4 k-points): 9 s on 4 vCPUs (AMD EPYC).", "Our DFT code, r²SCAN DFPT Γ-point phonons, permittivity and Born charges with their ground state (8 atoms, 72 k-points, further k-points of its own for the field's response): 36 s on 16 vCPUs (AMD EPYC).", "pydefect, finite-size charge corrections, 11 runs: 2 to 3 s each on 4 vCPUs, summing to 25 s.", "Its runs, timed or not, include those on the perfect crystal, and any on an element, but not those behind its hull of competing phases."]}}